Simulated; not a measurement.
{"what": "The passage of one NO molecule from the gas through monolayer h-BN with a triangular nine-atom hole (six B and three N) whose 9 rim atoms each carry one H.", "series": ["Gases through monolayer h-BN with a triangular nine-atom hole (six B and three N) whose 9 rim atoms each carry one H (the gas changes)", "NO through openings in monolayer h-BN (the opening changes)"], "method": "Plane-wave PAW DFT in VASP 6.6.1, with Gaussian smearing of 0.01 eV, and a correction of the energy for the cell's dipole. Structures, and every value that names no other method, are from r²SCAN+rVV10 on Γ alone, at its own lattice constant. Structures, paths and vibrations are on quicker settings (450 eV, coarser grids and softer datasets), and the values under energies are single points at 500 eV. At each minimum and top the next lower total moment was tried too. So was the next higher, if the free guest and the empty sheet have that much, if moments were opposed, or if the gap for turning a spin was under 1.2 eV. Where a low-lying state had two or more unpaired electrons on separate atoms, one start with those opposed was tried as well. The values of HSE06+D3(BJ), rev-vdW-DF2, RPBE+D3(0) are single points at those structures, from r²SCAN+rVV10's lowest spin state and any of another total within 0.4 eV, and not their own minima or saddles. D3 is added by the library dftd3, with no three-body term. The periodic cell is neutral, with one guest, and the sheet free-standing, with no substrate or field. Spin is collinear, with no spin–orbit coupling. Energies are static, with no zero-point or thermal terms, except where they say so.", "search": "The learned potential PET-MAD-S 1.6 proposed the structures. It relaxed the gas from 36 random places and turns within the sheet, each at a fixed height and within 3.1 Å of the defect's middle, and from ten above it. From 3 of the lowest of those in which the gas and the sheet stayed whole, it pulled the gas out to both sides, which gave 3 whole ways through. r²SCAN+rVV10 followed the lowest from end to end, by our own optimiser: each image was relaxed across the path, with a spring to its proposed place, and the saddles of any highest humps were then converged with no spring. A saddle's order was tested only in the gas's own vibrations. Minima were relaxed in r²SCAN+rVV10 with every atom free and the cell fixed. No way was tried on which the gas comes out in pieces or changes atoms with the sheet, and reactions weren't searched for, so a lower route or minimum may exist.", "lab_check": "This kind missed four of its five marks against measurements, in r²SCAN+rVV10, one of them only for want of two rates. The barriers out of bilayer silica's cage for Ar, Kr and Xe are 1% under, 11% over and 22% over those that we infer from release temperatures on Ru (Zhong et al., Adv. Funct. Mater. 29, 1806583), so their rise from Ar to Xe is 57% too steep. Ten wells on graphene are 19% deeper in all than values scaled from graphite's, and neon's twice as deep. Three wells' heights are within 4%. Of twelve measured limits on rates through perfect sheets, ten are met, and for two we have no rate. We found no measured barrier for a known vacancy, boundary or hole, so those are unchecked.", "known_errors": "The search can miss a lower path or minimum. Eight random cases were searched again, harder and from another seed: seven gave the same within 2 meV, and one a top 16% higher. In cells 1.8 times as large, three cases on graphene and h-BN had tops and wells within 7%. The other functionals are at the main one's lattice constant, so part of their spread is strain. In graphene and h-BN, RPBE gains about 0.8 eV for each Å by which the sheet's bonds lengthen in all, which can be most of a low barrier, and rev-vdW-DF2 a third of that. On the chalcogenides that turns the relaxations' noise into up to 0.01 eV, or all of helium's well. ", "definitions": "Energies count from the free, relaxed gas and the empty sheet, unless they say otherwise. The path runs from above the sheet to below it. A height is that of the gas's centre of mass over the sheet's middle plane, as that lies about the opening. A well is a minimum in which the gas is whole, and none of its atoms lies within 1.2 times their covalent radii's sum of one of the sheet's. A minimum that fails that test counts as bonded, but for a noble gas's. The energy that is simply called the well's is that of the lowest before the path's first hump, or where the faces are alike, of any deeper one after its last, whose mirror image would come first. One within the opening is any between the first and last humps, and can lie outside the sheet. The contacts are the shortest, and the tightest for the atoms' covalent radii, and needn't be whole shells. An element's widening is the mean move, away from the gas and within the sheet's plane, of its atom that is nearest to the gas and any up to 0.3 Å further. A tilt is the angle of the line from its N to its O from the upward normal.", "empty_sheet": {"cell": "B42N45H9", "lattice_constant_A": 2.498, "faces_are_alike": true, "widest_straight_channel_radius_to_the_nuclei_A": 2.01, "buckling_A": 2.07, "cell_moment_muB": 0, "gap_between_the_cells_levels_at_Γ_eV": {"r²SCAN+rVV10": 4.73, "HSE06+D3(BJ)": 5.16}, "about": "This is the lowest form that was found from starts near the plain cut. One whose atoms have hopped to other sites could be lower.", "largest_move_as_the_opening_relaxed_A": 2.0}, "free_gas": {"bonds_A": ["N–O 1.159"], "moment_muB": {"r²SCAN+rVV10": 1.0, "HSE06+D3(BJ)": 1.0, "rev-vdW-DF2": 1.0, "RPBE+D3(0)": 1.0}}, "outcome": "In r²SCAN+rVV10 the top lies under the free gas, so it's a barrier only to a molecule that has settled in a well.", "energies": {"top_over_the_free_gas_eV": {"r²SCAN+rVV10": -0.064, "HSE06+D3(BJ)": 0.006, "rev-vdW-DF2": -0.056, "RPBE+D3(0)": -0.069}, "well_over_the_free_gas_eV": {"r²SCAN+rVV10": -0.241, "HSE06+D3(BJ)": -0.175, "rev-vdW-DF2": -0.235, "RPBE+D3(0)": -0.23}, "well_before_the_top_over_the_free_gas_eV": {"r²SCAN+rVV10": -0.189, "HSE06+D3(BJ)": -0.15, "rev-vdW-DF2": -0.182, "RPBE+D3(0)": -0.181}, "top_over_the_well_eV": {"r²SCAN+rVV10": 0.176, "HSE06+D3(BJ)": 0.181, "rev-vdW-DF2": 0.179, "RPBE+D3(0)": 0.161}}, "agreement": {"top_over_the_free_gas": "The 4 functionals span 0.075 eV (117% of r²SCAN+rVV10's value), and differ in sign.", "well_over_the_free_gas": "The 4 functionals span 0.066 eV (27% of r²SCAN+rVV10's value), and agree on the sign.", "note": "At the top the sheet's bonds are 0.07 Å longer in all than when it is empty. By a fit across our cases, that alone lowers RPBE+D3(0)'s value by about 0.1 eV, as the sheet isn't at its own lattice constant, so the spread here isn't that of the fully relaxed methods."}, "the_gas's_vibrations_per_cm": {"about": "Harmonic, with the sheet held still, and negative where imaginary. Those under about 100 are within the noise.", "free": [1979], "at_the_top": [-54, 29, 90, 132, 1948], "along_the_path": -122}, "what_zero_point_energy_would_add_to_the_top_eV": 0.018, "well_before_the_top": {"height_A": 2.86, "from_the_axis_A": 1.87, "tilt_degrees": 34, "own_bonds_A": ["N–O 1.159"], "closest_contacts_A": ["N to N 2.91", "N to H 2.58", "N to H 2.62", "N to B 3.31", "N to H 2.87"], "bader_charge_e": -0.03, "largest_move_of_a_sheet_atom_A": 0.12, "cell_moment_muB": {"r²SCAN+rVV10": 1.0, "HSE06+D3(BJ)": 1.0, "rev-vdW-DF2": 1.0, "RPBE+D3(0)": 1.0}, "gap_between_the_cells_levels_at_Γ_eV": {"r²SCAN+rVV10": 1.06, "HSE06+D3(BJ)": 2.8}}, "well_after_the_top": {"height_A": -1.46, "from_the_axis_A": 1.48, "tilt_degrees": 135, "own_bonds_A": ["N–O 1.161"], "closest_contacts_A": ["N to N 2.79", "N to H 2.54", "O to H 2.65"], "bader_charge_e": -0.05, "largest_move_of_a_sheet_atom_A": 0.07, "cell_moment_muB": {"r²SCAN+rVV10": 1.0, "HSE06+D3(BJ)": 1.0, "rev-vdW-DF2": 1.0, "RPBE+D3(0)": 1.0}, "gap_between_the_cells_levels_at_Γ_eV": {"r²SCAN+rVV10": 1.1, "HSE06+D3(BJ)": 2.64}}, "top_of_the_path": {"height_A": -0.58, "from_the_axis_A": 0.55, "tilt_degrees": 31, "own_bonds_A": ["N–O 1.160"], "closest_contacts_A": ["N to H 2.18", "O to H 2.17", "O to H 2.31", "N to H 2.52"], "bader_charge_e": -0.03, "widening_A": {"H": 0.06}, "largest_move_of_a_sheet_atom_A": 0.36, "cell_moment_muB": {"r²SCAN+rVV10": 1.0, "HSE06+D3(BJ)": 1.0, "rev-vdW-DF2": 1.0, "RPBE+D3(0)": 1.0}, "gap_between_the_cells_levels_at_Γ_eV": {"r²SCAN+rVV10": 0.77, "HSE06+D3(BJ)": 2.05}, "energy_of_deforming_the_sheet_alone_eV": 0.05}, "path": {"about": "In r²SCAN+rVV10 on the quicker settings, with the smearing's entropy. Here energies count from the first image, in which the gas is already near the sheet, at about -0.06 eV from the free gas. The images include the saddles that were climbed. The others are only roughly relaxed, on springs, and can lie a few per cent over those. Of two humps that mirror each other only one was climbed.", "images_height_A": [4.74, 4.16, 3.59, 3.11, 2.74, 2.47, 2.1, 1.7, 1.34, 0.94, 0.42, -0.58, -0.55, -0.93, -1.45, -1.94, -2.08, -2.3, -2.62, -3.06, -3.58, -4.16, -4.74], "images_eV": [0.0, -0.04, -0.07, -0.1, -0.11, -0.09, -0.06, -0.04, -0.05, -0.05, 0.0, -0.01, -0.02, -0.07, -0.11, -0.09, -0.07, -0.07, -0.08, -0.08, -0.06, -0.02, 0.01], "images_tilt_degrees": [18, 18, 20, 21, 25, 36, 32, 39, 42, 58, 60, 31, 100, 118, 127, 134, 137, 129, 127, 135, 142, 139, 136], "images_cell_moment_muB": [1.0, 1.0, 1.0, 1.0, 1.0, 1.0, 1.0, 1.0, 1.0, 1.0, 1.0, 1.0, 1.0, 1.0, 1.0, 1.0, 1.0, 1.0, 1.0, 1.0, 1.0, 1.0, 1.0], "saddles": [{"height_A": -0.58, "eV": -0.01}]}, "structures": {"about": "Cartesian positions in Å, from r²SCAN+rVV10, of the guest and then of 30 of the sheet's atoms about its way.", "cell": [[14.99, 8.654, 0.0], [-14.99, 8.654, 0.0], [0.0, 0.0, 14.0]], "empty": ["B 3.84 -0.76 -0.88", "N 3.90 0.67 -1.01", "N -2.50 2.95 -0.01", "B -1.25 3.63 0.02", "N 0.00 2.94 0.02", "B 1.25 3.63 0.01", "N 2.50 2.95 0.03", "N -3.78 -3.62 0.42", "B -1.25 -5.03 0.27", "B -2.56 -2.91 0.72", "N -1.32 -3.64 0.64", "B 1.25 -5.03 -0.27", "N 1.32 -3.64 -0.65", "B 2.55 -2.91 -0.72", "N 3.78 -3.62 -0.43", "N 2.63 -1.51 -1.04", "N -5.05 -1.46 0.51", "B -3.84 -0.76 0.88", "N -2.63 -1.51 1.04", "B -5.04 1.44 0.58", "N -3.91 0.66 1.02", "H -0.46 -3.17 0.88", "H -1.78 -1.03 1.28", "H -3.10 1.16 1.38", "H -2.51 1.96 -0.18", "H 0.00 1.93 0.02", "H 2.51 1.96 0.20", "H 3.10 1.16 -1.37", "H 1.78 -1.02 -1.28", "H 0.46 -3.17 -0.88"], "well_before_the_top": ["N -0.67 1.40 2.33", "O -0.64 2.06 3.29", "B 3.84 -0.76 -0.88", "N 3.91 0.66 -1.01", "N -2.50 2.95 -0.08", "B -1.25 3.64 -0.05", "N 0.00 2.94 -0.06", "B 1.25 3.63 -0.03", "N 2.49 2.95 0.00", "N -3.78 -3.62 0.44", "B -1.25 -5.03 0.28", "B -2.55 -2.91 0.72", "N -1.32 -3.64 0.65", "B 1.25 -5.03 -0.26", "N 1.32 -3.64 -0.64", "B 2.55 -2.91 -0.71", "N 3.78 -3.62 -0.42", "N 2.63 -1.52 -1.03", "N -5.05 -1.46 0.52", "B -3.83 -0.76 0.87", "N -2.62 -1.51 1.02", "B -5.03 1.44 0.57", "N -3.89 0.67 0.99", "H -0.46 -3.17 0.88", "H -1.77 -1.01 1.24", "H -3.08 1.16 1.33", "H -2.51 1.96 -0.23", "H 0.00 1.93 -0.11", "H 2.50 1.95 0.17", "H 3.11 1.16 -1.38", "H 1.78 -1.03 -1.27", "H 0.46 -3.18 -0.87"], "well_after_the_top": ["N -1.08 -0.45 -1.02", "O -1.80 -0.04 -1.84", "B 3.83 -0.76 -0.86", "N 3.90 0.67 -0.99", "N -2.50 2.95 -0.06", "B -1.25 3.63 -0.02", "N 0.00 2.94 -0.02", "B 1.25 3.63 -0.01", "N 2.50 2.95 0.03", "N -3.78 -3.62 0.43", "B -1.25 -5.03 0.29", "B -2.56 -2.92 0.74", "N -1.33 -3.65 0.68", "B 1.25 -5.03 -0.25", "N 1.32 -3.64 -0.62", "B 2.55 -2.91 -0.69", "N 3.78 -3.61 -0.42", "N 2.62 -1.51 -1.00", "N -5.05 -1.46 0.51", "B -3.84 -0.76 0.88", "N -2.63 -1.52 1.05", "B -5.04 1.44 0.56", "N -3.90 0.67 0.99", "H -0.46 -3.17 0.90", "H -1.79 -1.04 1.34", "H -3.09 1.16 1.32", "H -2.50 1.96 -0.25", "H 0.00 1.93 -0.01", "H 2.51 1.96 0.21", "H 3.10 1.16 -1.34", "H 1.76 -1.02 -1.21", "H 0.46 -3.16 -0.84"], "top_of_the_path": ["N -0.21 -0.76 -1.11", "O -0.40 -0.19 -0.12", "B 3.87 -0.77 -0.97", "N 3.93 0.65 -1.10", "N -2.50 2.95 0.08", "B -1.25 3.64 0.06", "N 0.00 2.95 0.02", "B 1.25 3.64 -0.04", "N 2.50 2.95 -0.06", "N -3.79 -3.62 0.45", "B -1.26 -5.02 0.26", "B -2.57 -2.92 0.78", "N -1.33 -3.63 0.65", "B 1.26 -5.02 -0.30", "N 1.33 -3.64 -0.71", "B 2.57 -2.93 -0.81", "N 3.79 -3.62 -0.45", "N 2.68 -1.55 -1.21", "N -5.06 -1.47 0.56", "B -3.87 -0.78 0.97", "N -2.67 -1.54 1.18", "B -5.05 1.43 0.66", "N -3.92 0.65 1.11", "H -0.47 -3.16 0.87", "H -1.83 -1.07 1.47", "H -3.12 1.14 1.48", "H -2.50 1.95 -0.06", "H 0.00 1.95 0.03", "H 2.50 1.96 0.09", "H 3.13 1.14 -1.48", "H 1.88 -1.09 -1.62", "H 0.48 -3.17 -0.96"]}, "run_times": ["r²SCAN+rVV10 relaxations of the perfect sheet's unit in VASP, at eight lattice constants (2 atoms): 412 s on 8 vCPUs (AMD EPYC).", "starting structures, relaxed by the learned potential PET-MAD-S 1.6, 2 runs (96 atoms): 79 to 372 s each on 4 vCPUs (AMD EPYC, Intel Xeon).", "r²SCAN+rVV10 relaxation in VASP, with any trials of other spin states, 9 runs (96 to 98 atoms): 611 to 11,249 s each on 16 vCPUs (AMD EPYC).", "r²SCAN+rVV10 relaxation in VASP, with any trials of other spin states (2 atoms): 1,289 s on 8 vCPUs (Intel Xeon).", "a search for resting places and paths, by the learned potential PET-MAD-S 1.6 (98 atoms): 763 s on 8 vCPUs (Intel Xeon).", "r²SCAN+rVV10 relaxation of one image across its path, in VASP, 23 runs (98 atoms): 749 to 7,634 s each on 16 vCPUs (AMD EPYC, Intel Xeon).", "r²SCAN+rVV10 search for a saddle in VASP, with the guest's vibrations and any trials of other spin states there (98 atoms): 13,460 s on 16 vCPUs (AMD EPYC).", "single points in VASP, with any trials of other spin states, by r²SCAN+rVV10, rev-vdW-DF2, RPBE+D3(0), 4 runs (96 to 98 atoms): 693 to 4,296 s each on 16 vCPUs (AMD EPYC, Intel Xeon).", "single points in VASP, with any trials of other spin states, by r²SCAN+rVV10, HSE06+D3(BJ), 4 runs (96 to 98 atoms): 663 to 2,280 s each on 32 vCPUs (AMD EPYC).", "single points in VASP, with any trials of other spin states, by r²SCAN+rVV10 (96 atoms): 387 s on 16 vCPUs (AMD EPYC).", "the guest's vibrations by finite differences, in r²SCAN+rVV10, in VASP (2 atoms): 1,518 s on 8 vCPUs (AMD EPYC).", "single points in VASP, with any trials of other spin states, by r²SCAN+rVV10, rev-vdW-DF2, RPBE+D3(0) (2 atoms): 703 s on 8 vCPUs (AMD EPYC).", "single points in VASP, with any trials of other spin states, by r²SCAN+rVV10, HSE06+D3(BJ) (2 atoms): 447 s on 8 vCPUs (AMD EPYC).", "single points in VASP, with any trials of other spin states, by r²SCAN+rVV10 (2 atoms): 184 s on 8 vCPUs (Intel Xeon)."]}